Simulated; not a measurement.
{"formula": "Pt2AgAu", "space_group": "C2/m", "property": "relaxed structure and formation energy", "method": {"name": "r²SCAN", "program": "dft", "known_error": "On alloys and other crystals with few anions or none in our tests, it missed measured formation enthalpies by 0.05 eV per atom and volumes by 1.5% on average. Its competing phases and elements may have used any of our builds. Put on one zero, their energies agreed within 0.13 meV per atom in nine of ten, but about one magnetic run in fifty ended in another state."}, "notes": ["A learned potential took the relaxation's first steps, and DFT finished it. No distortion of lower symmetry was looked for, except any that an order of spins or orbitals brings, so the crystal may be unstable against one.", "The values with spin–orbit coupling rest on a further run, with no atom moved. All the others leave it out.", "The hull is built from a list of measured and predicted phases of these elements, in the same method. Most of those were relaxed by a learned potential and then loosely by DFT, which in a few left the potential's cell as it was.", "In our tests the cohesive energies of 22 transition metals missed by 0.4 eV per atom on average, and a compound carries its elements' errors in proportion.", "The states at the Fermi level are averaged over about 0.1 eV.", "The formation energy is relative to fcc Pt, fcc Ag and fcc Au."], "structure": {"cell": {"a": 5.554, "b": 9.75, "c": 2.775, "beta": 119.56}, "sites": [["Pt", "4e", 0.25, 0.25, 0], ["Ag", "2c", 0, 0, 0.5], ["Au", "2d", 0, 0.5, 0.5]], "relaxed_in": "r²SCAN", "before_relaxation": {"source": "a calculated one from the Alexandria database", "space_group": "C2/m", "cell": {"a": 5.6, "b": 9.85, "c": 2.79, "beta": 119.28}, "sites": [["Pt", "4e", 0.25, 0.25, 0], ["Ag", "2c", 0, 0, 0.5], ["Au", "2d", 0, 0.5, 0.5]]}}, "values": {"formation_energy_eV_per_atom": -0.019, "energy_above_hull_meV_per_atom": 28, "cohesive_energy_eV_per_atom": 4.43, "band_gap_eV": 0.0, "states_at_fermi_level_per_eV_per_atom": 0.44, "unenhanced_sommerfeld_coefficient_mJ_per_K2_per_mol_of_atoms": 1.03, "density_g_per_cm3": 17.66, "volume_Å3_per_atom": 16.34, "magnetic_order": "none", "formation_energy_with_spin_orbit_eV_per_atom": -0.012, "band_gap_with_spin_orbit_eV": 0.0, "states_at_fermi_level_with_spin_orbit_per_eV_per_atom": 0.44, "dimensions_of_bonding": 3, "is_polar": false, "nearest_neighbours_Å": {"Ag–Ag": 2.78, "Au–Au": 2.78, "Pt–Pt": 2.78}, "neighbours": {"Pt": "6 Pt (4 at 2.78 and 2 at 2.79 Å), 2 Ag at 2.81 Å and 2 Au at 2.81 Å", "Ag": "2 Ag at 2.78 Å, 4 Au (2 at 2.78 and 2 at 2.79 Å) and 4 Pt at 2.81 Å", "Au": "2 Au at 2.78 Å, 4 Ag (2 at 2.78 and 2 at 2.79 Å) and 4 Pt at 2.81 Å"}, "lowest_mixture_of_other_formulas": [{"formula": "AgAu3", "space_group": "Pm-3m", "share_of_atoms": 0.333, "formation_energy_eV_per_atom": -0.06, "structure_is_from": "the Materials Project"}, {"formula": "PtAg", "space_group": "R-3m", "share_of_atoms": 0.333, "formation_energy_eV_per_atom": -0.082, "structure_is_from": "the Materials Project"}, {"formula": "Pt", "share_of_atoms": 0.333}], "energy_above_that_mixture_meV_per_atom": 28}, "notes_on_the_results": {"notes": ["Another structure of this formula, one from our own calculations in space group P2/m, lies 28 meV per atom below the crystal. That structure has a formation energy of −0.047 eV per atom and 16.2 Å³ per atom, and is listed with 4 atoms in its primitive cell. On its own mesh of k-points, that structure's gap is zero in r²SCAN.", "No lower state came from starting with parallel spins. The first, coarse run had moments, which died in the relaxation."]}, "run_times": {"relaxation_and_ground_state": ["The learned potential PET-MAD, first guess at the structure, which DFT may not use (4 atoms): 16 s on 4 vCPUs (AMD EPYC).", "r²SCAN single point, 4 runs (4 atoms): from 9 s (128 k-points, spin-polarised) to 19 s (540 k-points, spin-polarised, light settings) on 4 vCPUs (Intel Xeon), summing to 56 s.", "r²SCAN relaxation, 3 runs (4 atoms, 5 steps): from 17 s (637 k-points, spin-polarised) to 44 s (3,456 k-points) on 16 vCPUs (Intel Xeon), summing to 79 s.", "r²SCAN single point with band energies (4 atoms, 686 k-points, bands at 870 k-points): 5 s on 16 vCPUs (AMD EPYC).", "r²SCAN single point with density of states (4 atoms, 2,160 k-points): 16 s on 16 vCPUs (Intel Xeon).", "r²SCAN+SOC single point with density of states (4 atoms, 2,160 k-points): 63 s on 16 vCPUs (Intel Xeon).", "Together these used 48 vCPU-minutes."]}}